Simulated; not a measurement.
{"formula": "TlAgCa2Cl6", "space_group": "R3", "property": "relaxed structure and formation energy", "method": {"name": "r²SCAN+rVV10", "program": "our DFT code"}, "notes": ["A learned potential took the relaxation's first steps, and DFT finished it. No distortion of lower symmetry was looked for, except any that an order of spins or orbitals brings, so the crystal may be unstable against one.", "The values with spin–orbit coupling rest on a further run, with no atom moved. All the others leave it out. In our tests on six compounds, our DFT code and VASP differed by 0.01 eV per atom on average in the coupling's effect on the formation energy.", "The hull is built from a list of measured and predicted phases of these elements, in the same method. Most of those were relaxed by a learned potential and then loosely by DFT, which in a few left the potential's cell as it was.", "In our tests the cohesive energies of 22 transition metals missed by 0.4 eV per atom on average, and a compound carries its elements' errors in proportion.", "Without spin–orbit coupling, which lowers free atoms of Tl, Pb, Bi and Po, the cohesive energy is too high.", "A label such as Ca1 counts that element's sites, in the structure's order.", "The formation energy is relative to hcp Tl, fcc Ag, fcc Ca and Cl₂ molecules.", "Our list of phases has no other structure of this formula, so none was compared.", "r²SCAN+rVV10 puts Cu's and Ag's filled d levels too high, so such a compound's gap is typically 1 to 2 eV too narrow, and can close.", "With spin–orbit coupling a gap in r²SCAN+rVV10 is usually too narrow, so it needn't be nearer the real one than the gap without."], "values": {"formation_energy_eV_per_atom": -2.027, "energy_above_hull_meV_per_atom": 46, "cohesive_energy_eV_per_atom": 3.81, "band_gap_eV": 4.12, "gap_is_direct": false, "least_direct_gap_eV": 4.22, "density_g_per_cm3": 3.68, "volume_Å3_per_atom": 27.34, "magnetic_order": "none", "formation_energy_with_spin_orbit_eV_per_atom": -2.007, "band_gap_with_spin_orbit_eV": 3.92, "least_direct_gap_with_spin_orbit_eV": 3.98, "dimensions_of_bonding": 3, "is_polar": true, "nearest_neighbours_Å": {"Ca–Cl": 2.69, "Ag–Cl": 2.73, "Tl–Cl": 3.05}, "neighbours": {"Tl": "6 Cl (3 at 3.05 and 3 at 3.39 Å)", "Ag": "6 Cl (3 at 2.73 and 3 at 2.90 Å) [AgCl₆ octahedron, angles 76 to 107°]", "Ca1": "6 Cl at 2.72 Å [CaCl₆ octahedron, angles 82 to 98°]", "Ca2": "6 Cl (3 at 2.69 and 3 at 2.74 Å) [CaCl₆ octahedron, angles 82 to 96°]", "Cl1": "2 Ca at 2.72 and 2.74 Å, 1 Ag at 2.73 Å and 1 Tl at 3.39 Å", "Cl2": "2 Ca at 2.69 and 2.72 Å, 1 Ag at 2.90 Å and 1 Tl at 3.05 Å"}, "shortest_distances_of_other_pairs_Å": {"Ag–Ca": 3.82}, "lowest_mixture_of_other_formulas": [{"formula": "TlCaCl3", "space_group": "Cmcm", "share_of_atoms": 0.5, "formation_energy_eV_per_atom": -2.191, "structure_is_from": "the Materials Project"}, {"formula": "CaCl2", "space_group": "Pbca", "share_of_atoms": 0.3, "formation_energy_eV_per_atom": -2.808, "structure_is_by_analogy": true}, {"formula": "AgCl", "space_group": "Fm-3m", "share_of_atoms": 0.2, "formation_energy_eV_per_atom": -0.673, "structure_is_from": "the Materials Project"}], "energy_above_that_mixture_meV_per_atom": 46}, "structure": {"cell": {"a": 7.149, "c": 18.531}, "sites": [["Tl", "3a", 0, 0, 0], ["Ag", "3a", 0, 0, 0.4759], ["Ca", "3a", 0, 0, 0.27], ["Ca", "3a", 0, 0, 0.78], ["Cl", "9b", 0.0091, 0.3589, 0.5305], ["Cl", "9b", 0.0136, 0.589, 0.0324]], "relaxed_in": "r²SCAN+rVV10", "before_relaxation": {"source": "a calculated one from the Alexandria database", "space_group": "R3", "cell": {"a": 7.236, "c": 19.063}, "sites": [["Tl", "3a", 0, 0, 0], ["Ag", "3a", 0, 0, 0.4819], ["Ca", "3a", 0, 0, 0.2773], ["Ca", "3a", 0, 0, 0.7853], ["Cl", "9b", 0.0075, 0.3612, 0.536], ["Cl", "9b", 0.015, 0.5927, 0.0394]]}}, "notes_on_the_results": {"notes": ["Through its 6 Cl, Tl shares a face with 1 Ca, edges with 3 Ca, and corners with 6 Ag and 3 Ca. Through its 6 Cl, Ag shares a face with 1 Ca, edges with 3 Ca, and corners with 6 Tl and 3 Ca. Through its 6 Cl, Ca1 shares a face with 1 Ag, edges with 3 Tl, and corners with 3 Ag and 6 Ca (Ca–Cl–Ca 135 to 154°). Through its 6 Cl, Ca2 shares a face with 1 Tl, edges with 3 Ag, and corners with 3 Tl and 6 Ca (Ca–Cl–Ca 135 to 154°).", "The CaCl₂ in the mixture lies 10 meV per atom below a measured form, which is in space group Pnnm (COD 1011280).", "No moments survive from a start with parallel spins.", "The band gap is indirect, from a point near k = (0.36, −0.13, 1.4) to the zone-boundary point k = (0, 0, 1.5). The least direct gap lies at a point near k = (0.05, 0.02, 1.5). Here k is in the reciprocal axes of the conventional cell."], "on_the_method": {"known_error": "On compounds with a large volume per atom in our tests, it missed measured formation enthalpies by 0.06 eV per atom and volumes by 1.7% on average. Its competing phases and elements may have used any of our builds. Put on one zero, their energies agreed within 0.13 meV per atom in nine of ten, but about one magnetic run in fifty ended in another state."}}, "run_times": {"relaxation_and_ground_state": ["The learned potential PET-MAD, first guess at the structure, which DFT may not use (10 atoms): 14 s on 4 vCPUs (AMD EPYC).", "Our DFT code, r²SCAN+rVV10 single point, 2 runs (10 atoms): 9 s (3×3×3 k-mesh) and 20 s (50 k-points, spin-polarised) on 4 vCPUs (Intel Xeon).", "Our DFT code, r²SCAN+rVV10 relaxation, 2 runs (10 atoms): 9 s (50 k-points, 6 steps) and 9 s (162 k-points, 2 steps) on 16 vCPUs (Intel Xeon).", "Our DFT code, r²SCAN+rVV10 single point with band energies, 3 runs (10 atoms, 50 k-points): from 19 s (bands at 41 k-points) to 25 s (bands at 30 k-points) on 4 vCPUs (Intel Xeon), summing to 64 s.", "Our DFT code, r²SCAN+rVV10+SOC single point with band energies, 2 runs (10 atoms, 3×3×3 k-mesh): 11 s (with a search for the band edges over many further k-points) and 13 s (bands at 11 k-points) on 16 vCPUs (Intel Xeon).", "Together these used 18 vCPU-minutes."]}}